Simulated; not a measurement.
{"formula": "Mg3PtO2(BO3)2", "space_group": "C2/m", "property": "spin–orbit splittings at the band edges", "method": {"name": "r²SCAN with spin–orbit coupling", "program": "dft", "known_error": "In our tests on 11 semiconductors with no atom heavier than tellurium, r²SCAN's split-off energies were typically 5% under the measured ones (in Carrier and Wei, arXiv:cond-mat/0403409), while its gaps are usually too narrow, and its spin splittings have had only one test against measurement (Sakano et al., arXiv:1205.3005)."}, "notes": ["The bands, and so the gap, were made self-consistent with spin–orbit coupling, with no atom moved.", "The crystal has an inversion, which with time reversal keeps every level twofold, so no band's spins are split.", "Coordinates of k are in the reciprocal axes of the conventional cell.", "The remaining notes are on the crystal's structure and ground state.", "In our tests on compounds of Rh, Ir, Pd, Pt or Au with oxygen or a halogen, the gap in r²SCAN was typically 30 to 50% narrower than HSE06's, which may itself be too wide."], "structure": {"cell": {"a": 16.818, "b": 3.118, "c": 5.214, "beta": 90.37}, "sites": [["Mg", "2a", 0, 0, 0], ["Mg", "4i", 0.185, 0, 0.3338], ["Pt", "2d", 0, 0.5, 0.5], ["B", "4i", 0.3503, 0, 0.1572], ["O", "4i", 0.0589, 0, 0.342], ["O", "4i", 0.3088, 0, 0.38], ["O", "4i", 0.3223, 0, 0.9164], ["O", "4i", 0.4363, 0, 0.1704]], "relaxed_in": "r²SCAN", "starting_structure": "a calculated one from the Open Quantum Materials Database"}, "values": {"r²SCAN_gap_without_the_coupling_eV": 2.78, "r²SCAN_gap_with_the_coupling_eV": 2.8, "valence_top_at": "near k = (0.9, 0.48, 0)", "conduction_bottom_at": "near k = (0.21, 0.38, 0.08)", "valence_spin_splitting_meV": 0, "valence_spin_splitting_coefficient_α_eV_Å": 0, "conduction_spin_splitting_meV": 0, "conduction_spin_splitting_coefficient_α_eV_Å": 0}, "ground_state": {"method": "r²SCAN", "program": "dft", "energy_above_hull_meV_per_atom": 0, "magnetic_order": "none"}, "notes_on_the_results": {"notes": ["Without the coupling, neither edge is a threefold level that lies clear of the other bands, so no split-off energy is given."]}, "run_times": {"this_property": ["r²SCAN+SOC single point with band energies (14 atoms, 60 k-points, with a search for the band edges over many further k-points): 7 s on 16 vCPUs (AMD EPYC)."]}}